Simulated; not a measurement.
{"step": "CHC* → C2* + H*", "face": "C54-TiSi₂(111)", "about": "Part of a network of reactions for the thermal atomic layer deposition of TiSi2 on itself. The slab was cut from the crystal at rev-vdW-DF2's lattice (a = 4.805, b = 8.267, c = 8.541 Å), and is 6.9 Å thick, with its lowest 42% of atoms held and Si outermost. In rev-vdW-DF2 it had the lowest surface energy of 26 endings of 9 low-index faces that aren't polar, each in its smallest cell, at chemical potentials midway between those of the film's equilibria with its two neighbouring solids. In rev-vdW-DF2's tests of this slab with Cl, CO and an adatom, a finer k-mesh than the energies' moved an energy of adsorption by up to 0.01 eV (1.1%), a wider cell (where the site was the same) by 0.006 eV (0.5%), and more held layers by 0.04 eV (3.5%), where the percentages are of those energies' mean size. The film is taken to be this form of the crystal, though it may grow in another, or be amorphous.", "method": "Plane-wave PAW DFT in our DFT code. rev-vdW-DF2 made the structures and vibrations, from starts that learned potentials proposed, and r²SCAN+rVV10, optB88-vdW and RPBE are single points on those structures. optB88-vdW is close kin to rev-vdW-DF2, so their agreement shows little, and RPBE has no dispersion, so it binds large fragments too weakly. A star marks what is adsorbed. Each fragment is alone in its cell on a clean face, where a film that grows is crowded and rough. Energies are electronic, with no zero-point energy unless they say so. The slab is Ti24Si48, with its lowest 30 atoms held, in a cell of 1.36 nm² by 22.5 Å, with a dipole correction. Its k-mesh is 2×2 shifted for structures and 3×3 for energies, which are extrapolated from a Gaussian smearing of 0.2 eV. Each energy had a search for lower electronic states. rev-vdW-DF2's also tested for a magnet, and the other methods have spin only where it found one. Wavenumbers are with the slab held still, so by the reduced mass the stretch of a bond to one of its atoms is too low, by up to about half where that atom is much the lighter. Reactants and products are each at their lowest found, and apart, from runs that aren't among those timed here. Atoms count as bonded within 1.22 times the sum of their covalent radii plus 0.1 Å, and hollows of different stacking aren't told apart.", "search": "The learned potential PET-MAD began 18 scans and 40 guesses with the bonds half made, and refined the lowest, which it also tried at 24 other places. Another learned potential climbed from 32 copies of the lowest tops. DFT tried 4 of the lowest paths, and a lower one may exist. Moves between sites and conformers are taken to be faster than the step. One calculator jumped between all these structures, which is the likely cause of any warning on its trajectory's energy.", "known_errors": ["Against 15 barriers of small molecules on Ru, Rh, Ir and NiAl, derived from measurements (three are those of functionals that match molecular beams, one of them RPBE), the mean absolute error was 0.41 eV (46% of the mean size) in rev-vdW-DF2, 0.50 (55%) in r²SCAN+rVV10, 0.35 (39%) in optB88-vdW and 0.16 (18%) in RPBE. On average rev-vdW-DF2 put the 7 from the gas 0.56 eV (77%) too low, the 5 splittings on the surface 0.29 eV (31%) too low and the 3 recombinations 0.28 eV (22%) too high. In rev-vdW-DF2, 29 differences between them of over 0.2 eV (0.87 on average) were 58% off, and 86% had the right sign. So rev-vdW-DF2 missed our pass mark (0.2 eV and 25%, with differences under 50% off and 85% right in sign). RPBE met it. Trends between faces are barely tested. No measured case had a halogen, a precursor or a large ligand, or was on Mo or a silicide.", "A random 162 steps were searched again on PET-MAD alone, about three times as hard and from another seed. In rev-vdW-DF2 its top was over 0.1 eV lower (about 14% of a typical barrier) in 24, and that much higher in 11. Only 10 of the lower ones were converged saddles that lead to the products, and those were at most 0.5 eV lower.", "As a test of the program alone, VASP made r²SCAN+rVV10 single points on the same structures for 1099 steps of smaller fragments without spin. Its barriers differed from our DFT code's by a mean 0.004 eV (0.6% of their mean size), and by at most 0.03."], "outcome": "The top is a saddle that was converged on DFT's forces, with a negative curvature along its mode. DFT relaxations from its two sides gave the structures before and after it. Those could stop at 0.05 eV/Å, so either may be a shelf and no true minimum.", "top_above_the_reactants_eV": {"rev-vdW-DF2": 1.26, "r²SCAN+rVV10": 1.29, "optB88-vdW": 1.23, "RPBE": 1.39, "range": "0.16 eV, 12% of their mean size (0.06 eV without RPBE)"}, "reaction_energy_eV": {"rev-vdW-DF2": 0.4, "r²SCAN+rVV10": 0.45, "optB88-vdW": 0.41, "RPBE": 0.47, "range": "0.07 eV, 16% of their mean size (0.05 eV without RPBE)", "signs": "agree"}, "rates": {"about": "By transition-state theory, at kT/h over the highest in free energy of the top and the two sides, with no tunnelling, diffusion or count of equivalent paths. Where two fragments meet, a constant is per site, and is to be multiplied by both coverages. The adsorbate's atoms vibrate harmonically on a rigid slab, with imaginary modes and those under 50 cm⁻¹ raised to that, which understates the entropy of what is loosely bound.", "°C": [200, 300, 400], "forward": {"rev-vdW-DF2_zero_point_change_to_the_top_eV": -0.14, "rev-vdW-DF2_prefactor_over_the_top_at_300_°C_per_s": "1.3e+13", "log10_rate_constant_per_s": {"rev-vdW-DF2": [1.2, 3.3, 4.8], "r²SCAN+rVV10": [0.8, 3.0, 4.6], "optB88-vdW": [1.5, 3.6, 5.1], "RPBE": [-0.2, 2.2, 3.9], "range": [1.7, 1.4, 1.2], "range_without_RPBE": [0.7, 0.6, 0.5]}}, "backward": {"rev-vdW-DF2_zero_point_change_to_the_top_eV": -0.03, "rev-vdW-DF2_prefactor_over_the_top_at_300_°C_per_s": "9.7e+12", "log10_rate_constant_per_s": {"rev-vdW-DF2": [4.1, 5.7, 6.8], "r²SCAN+rVV10": [4.3, 5.8, 6.9], "optB88-vdW": [4.6, 6.1, 7.2], "RPBE": [3.5, 5.2, 6.4], "range": [1.1, 0.9, 0.8], "range_without_RPBE": [0.5, 0.4, 0.4]}}}, "in_rev-vdW-DF2": {"apart": {"CHC*": "C to 2 Si and 2 Ti; C to 1 Si and 2 Ti", "C2*": "C to 2 Si and 2 Ti (×2)", "H*": "H to 1 Si and 1 Ti"}, "along_the_path": {"before": {"eV_against_the_top_on_the_structures_mesh": -0.62, "parting_C2–H3_Å": 1.11, "bonded": "C to 1 Si and 2 Ti (×2)"}, "top": {"eV_against_the_top_on_the_structures_mesh": 0.0, "parting_C2–H3_Å": 1.53, "bonded": "C to 1 Si and 2 Ti (×2); H to 1 Si and 1 Ti"}, "after": {"eV_against_the_top_on_the_structures_mesh": -0.34, "parting_C2–H3_Å": 2.54, "bonded": "C to 1 Si and 2 Ti; C to 1 Si and 3 Ti; H to 1 Si and 1 Ti"}}, "at_the_top": {"bonds_to_the_slab_Å": {"C1–Si(s)": [1.77], "C1–Ti(s)": [2.24, 2.33], "C2–Si(s)": [1.95], "C2–Ti(s)": [2.13, 2.26], "H3–Ti(s)": [1.86], "H3–Si(s)": [1.88]}, "own_bonds_Å": {"C1–C2": 1.34}, "bader_charge_e": -2.44, "bader_charges_e": {"C1": -1.26, "C2": -1.0, "H3": -0.18}, "work_function_eV": {"clean": 4.68, "with_it": 4.62}, "d_band_centre_of_the_bonded_atoms_when_clean_eV": 1.1, "largest_move_of_a_slab_atom_Å": 0.96, "wavenumbers_cm-1": "959i 282 348 403 433 620 722 1377 1466", "structure_Å": "C1 0.00 0.00 0.19; C2 1.25 -0.39 -0.11; H3 1.61 -1.75 0.48; Ti(s) -0.10 -0.95 -1.83; Ti(s) -0.04 2.04 -0.94; Si(s) -1.75 0.26 0.16; Ti(s) 2.81 -1.57 -0.93; Si(s) 2.57 1.03 -0.29; Si(s) 1.31 -3.54 0.00"}}, "notes_on_the_results": {"doubts": ["The top moves an atom of the slab by 0.96 Å, so it doesn't simply lie on the face as that was cut."]}, "run_times": ["a search for a fragment's poses with the learned potential PET-MAD (75 atoms): 158 s on 16 vCPUs (AMD EPYC).", "a search for a step's saddles with the learned potential PET-MAD (75 atoms): 588 s on 16 vCPUs (AMD EPYC).", "rev-vdW-DF2 search for a saddle and its ends in our DFT code, with the learned potential PET-MAD choosing the steps, 2 runs (75 atoms): 383 to 610 s each on 16 vCPUs (AMD EPYC).", "rev-vdW-DF2 relaxation of a slab in our DFT code (72 atoms): 25 s on 16 vCPUs (AMD EPYC).", "rev-vdW-DF2 single point on a slab in our DFT code, with a search for lower electronic states, 3 runs (72 to 75 atoms): 15 to 182 s each on 16 vCPUs (AMD EPYC).", "r²SCAN+rVV10 single point on a slab in our DFT code, with a search for lower electronic states, 2 runs (72 to 75 atoms): 68 to 142 s each on 16 vCPUs (AMD EPYC).", "optB88-vdW single point on a slab in our DFT code, with a search for lower electronic states, 2 runs (72 to 75 atoms): 23 to 33 s each on 16 vCPUs (AMD EPYC).", "RPBE single point on a slab in our DFT code, with a search for lower electronic states, 2 runs (72 to 75 atoms): 31 to 48 s each on 16 vCPUs (AMD EPYC).", "searches for saddles and their ends with a learned potential, and not DFT (75 atoms): 18 s on one shared H100.", "rev-vdW-DF2 force constants of an adsorbate by finite differences in our DFT code (75 atoms): 202 s on 16 vCPUs (AMD EPYC)."]}